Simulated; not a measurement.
{"formula": "K2TiSi6O15", "space_group": "P-1", "property": "orbital make-up of the electronic states", "method": {"name": "r²SCAN, with Löwdin's projections of the states", "program": "our DFT code", "known_error": "In our tests on 61 crystals, our DFT code and VASP agreed within 0.05 eV on a centre and 1 point on a share nine times in ten, but another choice of orbitals often changes a share by 10 to 60% of itself, and typically moves a centre by 0.1 eV, or by 0.3 for an early metal's d and 0.7 for a metal's p."}, "notes": ["Our DFT code projects the states on free atoms' orbitals, made orthogonal by Löwdin's method, and our own script averages over energy, so counts and shares are approximate.", "A shell's centre is the mean energy of the middle 80% of its filled states, over all its element's atoms, and its marks are the means around their 10% and 90% points. Its count includes its share of the bonds, so a formally empty shell has one too.", "What a shell has below the lowest energy that is counted, as in the 2s bands of N, O and F, is left out, so its count can be short.", "Energies are from the valence-band top, and states are counted down to −12 eV, or −17 for K 3p. A shell may have gaps between its marks, so its centre is a mean and needn't be a level. Weight in a distant band can pull a mark far out, and the centre too.", "The shares of the highest filled and the lowest empty state are means over any states that are degenerate with them. Those within 0.3 eV can differ, since a flatter band nearby can outweigh that state.", "The rest of the states lies in shells that aren't named, such as most elements' outer s, or in no orbital, as between the atoms. Most metals' empty p shells aren't projected on, so their neighbours' counts and shares take in part of that weight.", "The remaining notes are on the crystal's structure and ground state.", "In a wide-gap oxide of Ti, V, Nb, Ta, Mo or W, the gap in r²SCAN is typically 0 to 15% below the measured edge of absorption, by our tests."], "structure": {"cell": {"a": 6.917, "b": 7.28, "c": 7.494, "alpha": 99.28, "beta": 105.72, "gamma": 112.92}, "sites": [["K", "2i", 0.288, 0.7152, 0.8166], ["Ti", "1a", 0, 0, 0], ["Si", "2i", 0.1482, 0.8334, 0.3711], ["Si", "2i", 0.3049, 0.1899, 0.7444], ["Si", "2i", 0.3128, 0.495, 0.3124], ["O", "1h", 0.5, 0.5, 0.5], ["O", "2i", 0.116, 0.2613, 0.6453], ["O", "2i", 0.1152, 0.2685, 0.1906], ["O", "2i", 0.1724, 0.9116, 0.1888], ["O", "2i", 0.2053, 0.6394, 0.3917], ["O", "2i", 0.2644, 0.105, 0.9211], ["O", "2i", 0.3036, 0.0124, 0.5803], ["O", "2i", 0.448, 0.6067, 0.1798]], "relaxed_in": "r²SCAN", "starting_structure": "a measured one from the Crystallography Open Database"}, "values": {"filled_shells": {"K 3p": {"electrons_per_atom": 6.0, "centre_eV": -11.34, "lower_mark_eV": -11.4, "upper_mark_eV": -11.3}, "Ti 3d": {"electrons_per_atom": 1.9, "centre_eV": -3.19, "lower_mark_eV": -5.0, "upper_mark_eV": -1.5}, "Si 3p": {"electrons_per_atom": 0.9, "centre_eV": -4.83, "lower_mark_eV": -7.4, "upper_mark_eV": -2.0}, "O 2p": {"electrons_per_atom": 5.2, "centre_eV": -2.89, "lower_mark_eV": -6.6, "upper_mark_eV": -0.7}}, "shares_within_0.3_eV_of_the_valence_band_top_percent": {"O 2p": 96, "Si 3p": 2, "the rest": 2}, "shares_within_0.3_eV_of_the_conduction_band_bottom_percent": {"Ti 3d": 81, "O 2p": 13, "Si 3p": 2, "the rest": 3}, "shares_of_the_highest_filled_state_percent": {"O 2p": 97, "Si 3p": 1, "the rest": 1}, "shares_of_the_lowest_empty_state_percent": {"Ti 3d": 83, "O 2p": 11, "Si 3p": 1, "the rest": 5}}, "ground_state": {"method": "r²SCAN", "program": "our DFT code", "energy_above_hull_meV_per_atom": 0, "magnetic_order": "none"}, "notes_on_the_results": {"notes": ["The highest energy at which K 3p holds most of the states is −11.28 eV, and the next band begins 1.95 eV above that."]}, "run_times": {"this_property": ["Our DFT code, r²SCAN single point with density of states (24 atoms, 80 k-points, 720-point k-mesh for the density of states): 56 s on 16 vCPUs (AMD EPYC)."]}}